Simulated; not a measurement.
{"formula": "Li4WO5", "space_group": "P-1", "property": "band gap", "method": {"name": "HSE06, without phonons or spin–orbit coupling, but for the values that name the coupling", "program": "dft"}, "notes": ["HSE06's band edges were sought on its k-mesh, at points where the ground state's bands lie at or near their edges, and where its own levels pointed to a narrower gap. So a place that symmetry doesn't fix is usually taken from those bands, and is only rough.", "The change that spin–orbit coupling makes to the gap is from HSE06 made self-consistent with it.", "Coordinates of k are in the reciprocal axes of the conventional cell."], "caution": "The crystal's structure or ground state is in some doubt; see the notes after the results.", "structure": {"cell": {"a": 5.059, "b": 5.094, "c": 7.703, "alpha": 108.5, "beta": 101.8, "gamma": 101.29}, "sites": [["Li", "1a", 0, 0, 0], ["Li", "1f", 0.5, 0, 0.5], ["Li", "2i", 0.0703, 0.1929, 0.6977], ["Li", "2i", 0.1945, 0.3846, 0.3893], ["Li", "2i", 0.2788, 0.5965, 0.0982], ["W", "2i", 0.3917, 0.7795, 0.7821], ["O", "2i", 0.0737, 0.6094, 0.8451], ["O", "2i", 0.1663, 0.8118, 0.5722], ["O", "2i", 0.2779, 0.0107, 0.249], ["O", "2i", 0.3684, 0.1752, 0.9583], ["O", "2i", 0.4494, 0.4313, 0.664]], "relaxed_in": "r²SCAN", "starting_structure": "a calculated one from the Open Quantum Materials Database"}, "values": {"band_gap_eV": 5.09, "gap_type": "indirect, but nearly direct", "valence_top_at": "near k = (−0.49, 0.11, 0.46)", "conduction_bottom_at": "near k = (0.3, −0.47, 0.31)", "least_direct_gap_eV": 5.1, "least_direct_gap_at": "zone-boundary point k = (0.5, 0, −0.5)", "band_gap_with_spin_orbit_eV": 5.02, "least_direct_gap_with_spin_orbit_eV": 5.05}, "measured": ["Measured: band gap 4.12 eV (powder, UV-Vis diffuse reflectance).", "Measured: optical gap 4.12 eV (powder, absorption onset in UV-Vis diffuse reflectance)."], "ground_state": {"method": "r²SCAN", "program": "dft", "energy_above_hull_meV_per_atom": 0, "band_gap_eV": 3.98, "band_gap_with_spin_orbit_eV": 3.91, "magnetic_order": "none"}, "notes_on_the_results": {"notes": ["The remaining notes are on the crystal's structure and ground state.", "Learned potentials relaxed some other structures of this formula and put them higher, and DFT didn't calculate them, so one may still be lower."], "on_the_method": {"known_error": "In our tests on 35 oxides of early transition metals to which it gave over 4 eV, HSE06's gap was always wider than the measured one, mostly an edge of absorption, by 1.0 eV on average."}}, "run_times": {"this_property": ["HSE06 single point with band energies, 2 runs (20 atoms): 11 s (24 k-points, bands at 3 k-points) and 21 s (40 k-points, bands at 10 k-points) on 16 vCPUs (AMD EPYC).", "HSE06+SOC single point with band energies (20 atoms, 24 k-points, bands at 3 k-points): 1.8 min on 16 vCPUs (AMD EPYC).", "Together these used 37 vCPU-minutes."]}}